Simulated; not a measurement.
{"material": "amorphous P₀.₉Hf₀.₁O₂.₄₅ on 4H-SiC", "family": "amorphous insulators on GaN and silicon carbide", "design": {"channel": "4H-SiC", "host": "P", "guest": "Hf", "share": 0.1, "nitrogen": 0}, "what": "one periodic stack of amorphous P₀.₉Hf₀.₁O₂.₄₅ and 4H-SiC(0001), with two interfaces", "formula": "Hf3C120H24O83P26Si120", "method": "Quenched from the melt with the learned potential PET-MAD, and partly relaxed in r²SCAN with the channel's inner planes held. The barriers use this stack's line-up, HSE06 edges for the channel, and dielectric-dependent PBE0 edges for the vibrating glass. The channel is two mirrored halves, whose backs are capped with hydrogen and face each other across a gap.", "check_against_measurements": {"summary": "Barriers for holes were compared with 18 photoemission values from three groups, mostly of simple oxides on GaN. A change of insulator within one group's values was 0.63 eV off, against 1.03 eV for predicting no change, but among the metal oxides alone it was hardly better than predicting no change. Barriers for electrons failed the same check (1.6 eV off, no better than no change), and oxynitrides, the interface's own dipole and the other properties are unchecked.", "properties": {"barrier for holes": {"bar": "missed, with an error in a change of 0.63 eV, where 0.5 was allowed and predicting no change gives 1.03", "least_change_taken_as_resolved": "0.65 eV"}}, "failed": {"barrier for electrons": "an error in a change of 1.63 eV, against a bar of 0.50 and 1.60 for predicting no change"}}, "known_limit": "Against 12 measured cases on GaN and SiC, ten of this method's conduction edges were within about 0.8 eV, as often high as low. MgO's was about 3 eV too low, and that of an oxide of Al and Ti 1.5 eV too high. So a change in the barrier for electrons between insulators was no better than predicting none.", "caveats": ["By our own rule, a cell is partly crystallised if its cations' strongest Bragg peak is over half a perfect crystal's. Glassy ones have 0.15 to 0.4 of it, and some lie between.", "The hybrid's gaps of these glasses can miss those of real films by about 2 eV either way. Silica's is 9.9 eV against a measured 8.9 (Afanas'ev and Stesmans, 2000), and MgO's barriers on GaN are 2.3 eV for holes and 0.1 for electrons, against a measured 1.2 and 2.8 (Supardan and colleagues, 2019)."], "quench_ps": 13.8, "partly_crystallised": false, "strongest_bragg_peak_of_the_cations": 0.302, "barriers_ev": {"electrons": 3.471, "holes": 2.544}, "r2scan_gap_at_one_k_point_ev": 1.893, "largest_force_left_ev_angstrom": 0.172, "structure_from_learned_potential": {"lattice_angstrom": [[9.228, 5.328, 0.0], [-9.228, 5.328, 0.0], [0.0, 0.0, 50.87]], "sites_fractional": [["Si", 0.999, 0.5003, 0.5393], ["Si", 0.1613, 0.8332, 0.5378], ["Si", 0.9986, 0.9951, 0.5384], ["Si", 0.1671, 0.3362, 0.5375], ["Si", 0.3318, 0.6619, 0.5375], ["Si", 0.3372, 0.1686, 0.5389], ["Si", 0.4947, 0.4993, 0.538], ["Si", 0.6673, 0.8363, 0.5392], ["Si", 0.4942, 0.9961, 0.5376], ["Si", 0.6692, 0.335, 0.5397], ["Si", 0.8361, 0.6676, 0.5373], ["Si", 0.8317, 0.1713, 0.54], ["C", 0.1671, 0.6681, 0.5269], ["C", 0.33, 0.9996, 0.5261], ["C", 0.1665, 0.1659, 0.5277], ["C", 0.332, 0.4989, 0.5242], ["C", 0.4998, 0.8313, 0.5265], ["C", 0.5015, 0.3356, 0.5268], ["C", 0.6657, 0.6677, 0.5276], ["C", 0.8335, 0.0021, 0.5277], ["C", 0.6624, 0.1644, 0.5266], ["C", 0.8336, 0.5007, 0.5259], ["C", 0.9986, 0.8332, 0.5243], ["C", 0.9996, 0.3339, 0.5263], ["Si", 0.1663, 0.6666, 0.4894], ["Si", 0.3327, 0.0002, 0.489], ["Si", 0.1667, 0.1664, 0.4896], ["Si", 0.3329, 0.4996, 0.4882], ["Si", 0.5004, 0.833, 0.4891], ["Si", 0.5004, 0.3338, 0.4895], ["Si", 0.6664, 0.6669, 0.4895], ["Si", 0.8332, 0.0005, 0.4897], ["Si", 0.666, 0.1665, 0.4895], ["Si", 0.8334, 0.4999, 0.4892], ["Si", 0.9999, 0.8332, 0.4883], ["Si", 0.9996, 0.3334, 0.4894], ["C", 0.1667, 0.5, 0.477], ["C", 0.3333, 0.8333, 0.477], ["C", 0.1667, 1.0, 0.477], ["C", 0.3333, 0.3333, 0.477], ["C", 0.5, 0.6667, 0.477], ["C", 0.5, 0.1667, 0.477], ["C", 0.6667, 0.5, 0.477], ["C", 0.8333, 0.8333, 0.477], ["C", 0.6667, 1.0, 0.477], ["C", 0.8333, 0.3333, 0.477], ["C", 0.0, 0.6667, 0.477], ["C", 0.0, 0.1667, 0.477], ["Si", 0.1667, 0.5, 0.4397], ["Si", 0.3333, 0.8333, 0.4397], ["Si", 0.1667, 1.0, 0.4397], ["Si", 0.3333, 0.3333, 0.4397], ["Si", 0.5, 0.6667, 0.4397], ["Si", 0.5, 0.1667, 0.4397], ["Si", 0.6667, 0.5, 0.4397], ["Si", 0.8333, 0.8333, 0.4397], ["Si", 0.6667, 1.0, 0.4397], ["Si", 0.8333, 0.3333, 0.4397], ["Si", 0.0, 0.6667, 0.4397], ["Si", 0.0, 0.1667, 0.4397], ["C", 0.1667, 0.6667, 0.4273], ["C", 0.3333, 0.0, 0.4273], ["C", 0.1667, 0.1667, 0.4273], ["C", 0.3333, 0.5, 0.4273], ["C", 0.5, 0.8333, 0.4273], ["C", 0.5, 0.3333, 0.4273], ["C", 0.6667, 0.6667, 0.4273], ["C", 0.8333, 0.0, 0.4273], ["C", 0.6667, 0.1667, 0.4273], ["C", 0.8333, 0.5, 0.4273], ["C", 0.0, 0.8333, 0.4273], ["C", 0.0, 0.3333, 0.4273], ["Si", 0.1667, 0.6667, 0.3902], ["Si", 0.3333, 0.0, 0.3902], ["Si", 0.1667, 0.1667, 0.3902], ["Si", 0.3333, 0.5, 0.3902], ["Si", 0.5, 0.8333, 0.3902], ["Si", 0.5, 0.3333, 0.3902], ["Si", 0.6667, 0.6667, 0.3902], ["Si", 0.8333, 0.0, 0.3902], ["Si", 0.6667, 0.1667, 0.3902], ["Si", 0.8333, 0.5, 0.3902], ["Si", 0.0, 0.8333, 0.3902], ["Si", 0.0, 0.3333, 0.3902], ["C", 1.0, 0.5, 0.378], ["C", 0.1667, 0.8333, 0.378], ["C", 0.0, 0.0, 0.378], ["C", 0.1667, 0.3333, 0.378], ["C", 0.3333, 0.6667, 0.378], ["C", 0.3333, 0.1667, 0.378], ["C", 0.5, 0.5, 0.378], ["C", 0.6667, 0.8333, 0.378], ["C", 0.5, 1.0, 0.378], ["C", 0.6667, 0.3333, 0.378], ["C", 0.8333, 0.6667, 0.378], ["C", 0.8333, 0.1667, 0.378], ["Si", 1.0, 0.5, 0.3407], ["Si", 0.1667, 0.8333, 0.3407], ["Si", 0.0, 0.0, 0.3407], ["Si", 0.1667, 0.3333, 0.3407], ["Si", 0.3333, 0.6667, 0.3407], ["Si", 0.3333, 0.1667, 0.3407], ["Si", 0.5, 0.5, 0.3407], ["Si", 0.6667, 0.8333, 0.3407], ["Si", 0.5, 1.0, 0.3407], ["Si", 0.6667, 0.3333, 0.3407], ["Si", 0.8333, 0.6667, 0.3407], ["Si", 0.8333, 0.1667, 0.3407], ["C", 0.1667, 0.6667, 0.3283], ["C", 0.3333, 0.0, 0.3283], ["C", 0.1667, 0.1667, 0.3283], ["C", 0.3333, 0.5, 0.3283], ["C", 0.5, 0.8333, 0.3283], ["C", 0.5, 0.3333, 0.3283], ["C", 0.6667, 0.6667, 0.3283], ["C", 0.8333, 0.0, 0.3283], ["C", 0.6667, 0.1667, 0.3283], ["C", 0.8333, 0.5, 0.3283], ["C", 0.0, 0.8333, 0.3283], ["C", 0.0, 0.3333, 0.3283], ["H", 0.1667, 0.6667, 0.3073], ["H", 0.3333, 0.0, 0.3073], ["H", 0.1667, 0.1667, 0.3073], ["H", 0.3333, 0.5, 0.3073], ["H", 0.5, 0.8333, 0.3073], ["H", 0.5, 0.3333, 0.3073], ["H", 0.6667, 0.6667, 0.3073], ["H", 0.8333, 0.0, 0.3073], ["H", 0.6667, 0.1667, 0.3073], ["H", 0.8333, 0.5, 0.3073], ["H", 0.0, 0.8333, 0.3073], ["H", 0.0, 0.3333, 0.3073], ["Si", 0.0051, 0.5098, 0.9979], ["Si", 0.1637, 0.8321, 0.999], ["Si", 0.0045, 0.0053, 0.0003], ["Si", 0.1682, 0.3314, 0.9996], ["Si", 0.3395, 0.6682, 0.0008], ["Si", 0.3302, 0.1693, 0.0003], ["Si", 0.5139, 0.5037, 0.9964], ["Si", 0.6684, 0.8372, 0.0024], ["Si", 0.4984, 0.9958, 0.001], ["Si", 0.6559, 0.3231, 0.0012], ["Si", 0.8345, 0.6721, 0.0014], ["Si", 0.831, 0.1799, 0.9978], ["C", 0.1712, 0.6699, 0.0119], ["C", 0.3327, 0.0008, 0.0109], ["C", 0.1667, 0.1684, 0.0139], ["C", 0.3386, 0.4995, 0.0101], ["C", 0.5004, 0.8335, 0.0143], ["C", 0.4974, 0.3345, 0.0124], ["C", 0.6672, 0.67, 0.013], ["C", 0.8364, 0.0088, 0.0105], ["C", 0.6642, 0.1624, 0.0134], ["C", 0.8307, 0.4973, 0.0109], ["C", 0.0028, 0.8377, 0.013], ["C", 0.0028, 0.3396, 0.0104], ["Si", 0.1673, 0.6671, 0.0493], ["Si", 0.333, 0.0001, 0.0491], ["Si", 0.1667, 0.167, 0.0501], ["Si", 0.3349, 0.4996, 0.0486], ["Si", 0.4997, 0.8332, 0.0505], ["Si", 0.4993, 0.3341, 0.0494], ["Si", 0.6659, 0.6665, 0.0497], ["Si", 0.8343, 0.0024, 0.049], ["Si", 0.6665, 0.1655, 0.0499], ["Si", 0.833, 0.4991, 0.0489], ["Si", 0.001, 0.8346, 0.0497], ["Si", 0.0003, 0.3346, 0.0486], ["C", 0.1667, 0.5, 0.0618], ["C", 0.3333, 0.8333, 0.0618], ["C", 0.1667, 1.0, 0.0618], ["C", 0.3333, 0.3333, 0.0618], ["C", 0.5, 0.6667, 0.0618], ["C", 0.5, 0.1667, 0.0618], ["C", 0.6667, 0.5, 0.0618], ["C", 0.8333, 0.8333, 0.0618], ["C", 0.6667, 1.0, 0.0618], ["C", 0.8333, 0.3333, 0.0618], ["C", 0.0, 0.6667, 0.0618], ["C", 0.0, 0.1667, 0.0618], ["Si", 0.1667, 0.5, 0.099], ["Si", 0.3333, 0.8333, 0.099], ["Si", 0.1667, 1.0, 0.099], ["Si", 0.3333, 0.3333, 0.099], ["Si", 0.5, 0.6667, 0.099], ["Si", 0.5, 0.1667, 0.099], ["Si", 0.6667, 0.5, 0.099], ["Si", 0.8333, 0.8333, 0.099], ["Si", 0.6667, 1.0, 0.099], ["Si", 0.8333, 0.3333, 0.099], ["Si", 0.0, 0.6667, 0.099], ["Si", 0.0, 0.1667, 0.099], ["C", 0.1667, 0.6667, 0.1114], ["C", 0.3333, 0.0, 0.1114], ["C", 0.1667, 0.1667, 0.1114], ["C", 0.3333, 0.5, 0.1114], ["C", 0.5, 0.8333, 0.1114], ["C", 0.5, 0.3333, 0.1114], ["C", 0.6667, 0.6667, 0.1114], ["C", 0.8333, 0.0, 0.1114], ["C", 0.6667, 0.1667, 0.1114], ["C", 0.8333, 0.5, 0.1114], ["C", 0.0, 0.8333, 0.1114], ["C", 0.0, 0.3333, 0.1114], ["Si", 0.1667, 0.6667, 0.1485], ["Si", 0.3333, 0.0, 0.1485], ["Si", 0.1667, 0.1667, 0.1485], ["Si", 0.3333, 0.5, 0.1485], ["Si", 0.5, 0.8333, 0.1485], ["Si", 0.5, 0.3333, 0.1485], ["Si", 0.6667, 0.6667, 0.1485], ["Si", 0.8333, 0.0, 0.1485], ["Si", 0.6667, 0.1667, 0.1485], ["Si", 0.8333, 0.5, 0.1485], ["Si", 0.0, 0.8333, 0.1485], ["Si", 0.0, 0.3333, 0.1485], ["C", 1.0, 0.5, 0.1608], ["C", 0.1667, 0.8333, 0.1608], ["C", 0.0, 0.0, 0.1608], ["C", 0.1667, 0.3333, 0.1608], ["C", 0.3333, 0.6667, 0.1608], ["C", 0.3333, 0.1667, 0.1608], ["C", 0.5, 0.5, 0.1608], ["C", 0.6667, 0.8333, 0.1608], ["C", 0.5, 1.0, 0.1608], ["C", 0.6667, 0.3333, 0.1608], ["C", 0.8333, 0.6667, 0.1608], ["C", 0.8333, 0.1667, 0.1608], ["Si", 1.0, 0.5, 0.198], ["Si", 0.1667, 0.8333, 0.198], ["Si", 0.0, 0.0, 0.198], ["Si", 0.1667, 0.3333, 0.198], ["Si", 0.3333, 0.6667, 0.198], ["Si", 0.3333, 0.1667, 0.198], ["Si", 0.5, 0.5, 0.198], ["Si", 0.6667, 0.8333, 0.198], ["Si", 0.5, 1.0, 0.198], ["Si", 0.6667, 0.3333, 0.198], ["Si", 0.8333, 0.6667, 0.198], ["Si", 0.8333, 0.1667, 0.198], ["C", 0.1667, 0.6667, 0.2104], ["C", 0.3333, 0.0, 0.2104], ["C", 0.1667, 0.1667, 0.2104], ["C", 0.3333, 0.5, 0.2104], ["C", 0.5, 0.8333, 0.2104], ["C", 0.5, 0.3333, 0.2104], ["C", 0.6667, 0.6667, 0.2104], ["C", 0.8333, 0.0, 0.2104], ["C", 0.6667, 0.1667, 0.2104], ["C", 0.8333, 0.5, 0.2104], ["C", 0.0, 0.8333, 0.2104], ["C", 0.0, 0.3333, 0.2104], ["H", 0.1667, 0.6667, 0.2314], ["H", 0.3333, 0.0, 0.2314], ["H", 0.1667, 0.1667, 0.2314], ["H", 0.3333, 0.5, 0.2314], ["H", 0.5, 0.8333, 0.2314], ["H", 0.5, 0.3333, 0.2314], ["H", 0.6667, 0.6667, 0.2314], ["H", 0.8333, 0.0, 0.2314], ["H", 0.6667, 0.1667, 0.2314], ["H", 0.8333, 0.5, 0.2314], ["H", 0.0, 0.8333, 0.2314], ["H", 0.0, 0.3333, 0.2314], ["O", 0.5878, 0.9602, 0.6078], ["P", 0.0905, 0.6832, 0.946], ["O", 0.3395, 0.4558, 0.8193], ["O", 0.0525, 0.4002, 0.6631], ["O", 0.6482, 0.5435, 0.8978], ["O", 0.8605, 0.6919, 0.5694], ["O", 0.4677, 0.3207, 0.6108], ["O", 0.3019, 0.1668, 0.9683], ["O", 0.333, 0.6354, 0.5695], ["P", 0.8461, 0.8082, 0.6828], ["O", 0.1506, 0.2109, 0.839], ["O", 0.7073, 0.3546, 0.6237], ["O", 0.6097, 0.7583, 0.8872], ["O", 0.3233, 0.4965, 0.6116], ["P", 0.1656, 0.361, 0.8315], ["O", 0.9625, 0.2724, 0.7502], ["O", 0.9985, 0.5161, 0.6248], ["Hf", 0.0082, 0.0905, 0.8107], ["P", 0.5088, 0.8308, 0.9575], ["O", 0.4889, 0.6128, 0.6609], ["O", 0.1938, 0.3618, 0.5697], ["O", 0.9715, 0.7761, 0.6741], ["P", 0.8531, 0.105, 0.7576], ["O", 0.1621, 0.4777, 0.7095], ["P", 0.9949, 0.8261, 0.5837], ["O", 0.7949, 0.3821, 0.7336], ["O", 0.4662, 0.5004, 0.5701], ["P", 0.6241, 0.628, 0.8775], ["O", 0.4352, 0.725, 0.8353], ["O", 0.31, 0.8043, 0.6089], ["O", 0.7816, 0.009, 0.9061], ["O", 0.7322, 0.1094, 0.7396], ["P", 0.0679, 0.3571, 0.693], ["O", 0.1698, 0.1656, 0.9261], ["P", 0.0212, 0.5224, 0.6533], ["O", 0.0188, 0.1239, 0.644], ["O", 0.8292, 0.0751, 0.7861], ["P", 0.014, 0.8004, 0.797], ["O", 0.8279, 0.9837, 0.6109], ["O", 0.1984, 0.0748, 0.6689], ["O", 0.8937, 0.0017, 0.7432], ["P", 0.4506, 0.5987, 0.8328], ["O", 0.1471, 0.8159, 0.9671], ["Hf", 0.7435, 0.5855, 0.9391], ["O", 0.6069, 0.7371, 0.6167], ["P", 0.0784, 0.0995, 0.6711], ["O", 0.9626, 0.6735, 0.9308], ["O", 0.6491, 0.8456, 0.9699], ["O", 0.5224, 0.3182, 0.6603], ["P", 0.6731, 0.8809, 0.602], ["O", 0.1657, 0.3031, 0.9675], ["O", 0.5576, 0.5099, 0.9656], ["O", 0.9801, 0.8105, 0.6118], ["O", 0.8142, 0.9021, 0.8257], ["O", 0.4583, 0.9597, 0.569], ["O", 0.4879, 0.539, 0.8599], ["P", 0.1665, 0.1658, 0.9544], ["O", 0.135, 0.6752, 0.6657], ["O", 0.6863, 0.3415, 0.5708], ["P", 0.8441, 0.2795, 0.7309], ["O", 0.0979, 0.1082, 0.7742], ["O", 0.0849, 0.7175, 0.7926], ["O", 0.4912, 0.9577, 0.9682], ["O", 0.9012, 0.2378, 0.6203], ["O", 0.0761, 0.9381, 0.8134], ["P", 0.6885, 0.8594, 0.9133], ["P", 0.7043, 0.2505, 0.9484], ["O", 0.3621, 0.1737, 0.5706], ["O", 0.6017, 0.6407, 0.8168], ["O", 0.0291, 0.0311, 0.9681], ["O", 0.8511, 0.6951, 0.8111], ["O", 0.2119, 0.6987, 0.9304], ["O", 0.1343, 0.8349, 0.57], ["O", 0.7563, 0.7296, 0.7048], ["P", 0.7594, 0.7434, 0.827], ["O", 0.8407, 0.6933, 0.9707], ["Hf", 0.8455, 0.3536, 0.5956], ["O", 0.1549, 0.4546, 0.8509], ["P", 0.3559, 0.1646, 0.6016], ["O", 0.5338, 0.8283, 0.928], ["O", 0.8289, 0.1876, 0.5712], ["P", 0.8668, 0.104, 0.6354], ["O", 0.0697, 0.3085, 0.8065], ["O", 0.8988, 0.5143, 0.6727], ["O", 0.9014, 0.2675, 0.7023], ["O", 0.6662, 0.8443, 0.5727], ["P", 0.0156, 0.6698, 0.6871], ["P", 0.5858, 0.3737, 0.6348], ["O", 0.6042, 0.2597, 0.9711], ["O", 0.7668, 0.7814, 0.6548], ["P", 0.6134, 0.6585, 0.6443], ["O", 0.1162, 0.9885, 0.7305], ["O", 0.631, 0.1371, 0.929], ["O", 0.9936, 0.9627, 0.5704], ["O", 0.7724, 0.407, 0.9386], ["O", 0.7552, 0.6927, 0.8567], ["O", 0.7529, 0.0435, 0.6552], ["O", 0.9326, 0.9782, 0.6848], ["O", 0.6504, 0.5477, 0.6312], ["O", 0.7411, 0.772, 0.928], ["O", 0.9551, 0.8394, 0.7701], ["P", 0.4308, 0.9369, 0.5992], ["P", 0.0355, 0.987, 0.7535], ["O", 0.9937, 0.4967, 0.5707], ["O", 0.0266, 0.5441, 0.9662], ["O", 0.209, 0.0967, 0.6112], ["O", 0.8167, 0.2222, 0.9666], ["O", 0.3783, 0.6894, 0.9681], ["P", 0.3273, 0.4979, 0.5833], ["O", 0.1096, 0.2378, 0.6881], ["O", 0.0416, 0.6768, 0.7148], ["O", 0.4471, 0.0845, 0.6084]]}, "structure_after_r2scan": {"lattice_angstrom": [[9.228, 5.328, 0.0], [-9.228, 5.328, 0.0], [0.0, 0.0, 50.87]], "sites_fractional": [["Si", 0.9994, 0.4994, 0.5394], ["Si", 0.1617, 0.8326, 0.5378], ["Si", 0.999, 0.9947, 0.5385], ["Si", 0.1673, 0.3352, 0.5376], ["Si", 0.3319, 0.6613, 0.5376], ["Si", 0.3381, 0.1678, 0.539], ["Si", 0.4951, 0.4984, 0.5381], ["Si", 0.6671, 0.835, 0.5392], ["Si", 0.4944, 0.9951, 0.5378], ["Si", 0.6703, 0.3341, 0.54], ["Si", 0.8362, 0.667, 0.5375], ["Si", 0.8322, 0.1696, 0.5401], ["C", 0.1673, 0.6675, 0.5271], ["C", 0.3306, 0.999, 0.5263], ["C", 0.1672, 0.1653, 0.5279], ["C", 0.3323, 0.4983, 0.5243], ["C", 0.4999, 0.8308, 0.5267], ["C", 0.5023, 0.335, 0.527], ["C", 0.6658, 0.6668, 0.5278], ["C", 0.8336, 0.0009, 0.5278], ["C", 0.6627, 0.1632, 0.5269], ["C", 0.8339, 0.5002, 0.5261], ["C", 0.9987, 0.8326, 0.5244], ["C", 0.9997, 0.3329, 0.5264], ["Si", 0.1664, 0.6665, 0.4894], ["Si", 0.3327, 0.0, 0.4891], ["Si", 0.1668, 0.1662, 0.4896], ["Si", 0.3329, 0.4995, 0.4883], ["Si", 0.5004, 0.8328, 0.4892], ["Si", 0.5008, 0.3337, 0.4896], ["Si", 0.6664, 0.6667, 0.4895], ["Si", 0.8332, 0.0003, 0.4898], ["Si", 0.6659, 0.1661, 0.4897], ["Si", 0.8334, 0.4998, 0.4893], ["Si", 0.9999, 0.8331, 0.4884], ["Si", 0.9997, 0.3332, 0.4894], ["C", 0.1667, 0.5, 0.477], ["C", 0.3333, 0.8333, 0.477], ["C", 0.1667, 1.0, 0.477], ["C", 0.3333, 0.3333, 0.477], ["C", 0.5, 0.6667, 0.477], ["C", 0.5, 0.1667, 0.477], ["C", 0.6667, 0.5, 0.477], ["C", 0.8333, 0.8333, 0.477], ["C", 0.6667, 1.0, 0.477], ["C", 0.8333, 0.3333, 0.477], ["C", 0.0, 0.6667, 0.477], ["C", 0.0, 0.1667, 0.477], ["Si", 0.1667, 0.5, 0.4397], ["Si", 0.3333, 0.8333, 0.4397], ["Si", 0.1667, 1.0, 0.4397], ["Si", 0.3333, 0.3333, 0.4397], ["Si", 0.5, 0.6667, 0.4397], ["Si", 0.5, 0.1667, 0.4397], ["Si", 0.6667, 0.5, 0.4397], ["Si", 0.8333, 0.8333, 0.4397], ["Si", 0.6667, 1.0, 0.4397], ["Si", 0.8333, 0.3333, 0.4397], ["Si", 0.0, 0.6667, 0.4397], ["Si", 0.0, 0.1667, 0.4397], ["C", 0.1667, 0.6667, 0.4273], ["C", 0.3333, 0.0, 0.4273], ["C", 0.1667, 0.1667, 0.4273], ["C", 0.3333, 0.5, 0.4273], ["C", 0.5, 0.8333, 0.4273], ["C", 0.5, 0.3333, 0.4273], ["C", 0.6667, 0.6667, 0.4273], ["C", 0.8333, 0.0, 0.4273], ["C", 0.6667, 0.1667, 0.4273], ["C", 0.8333, 0.5, 0.4273], ["C", 0.0, 0.8333, 0.4273], ["C", 0.0, 0.3333, 0.4273], ["Si", 0.1667, 0.6667, 0.3902], ["Si", 0.3333, 0.0, 0.3902], ["Si", 0.1667, 0.1667, 0.3902], ["Si", 0.3333, 0.5, 0.3902], ["Si", 0.5, 0.8333, 0.3902], ["Si", 0.5, 0.3333, 0.3902], ["Si", 0.6667, 0.6667, 0.3902], ["Si", 0.8333, 0.0, 0.3902], ["Si", 0.6667, 0.1667, 0.3902], ["Si", 0.8333, 0.5, 0.3902], ["Si", 0.0, 0.8333, 0.3902], ["Si", 0.0, 0.3333, 0.3902], ["C", 1.0, 0.5, 0.378], ["C", 0.1667, 0.8333, 0.378], ["C", 0.0, 0.0, 0.378], ["C", 0.1667, 0.3333, 0.378], ["C", 0.3333, 0.6667, 0.378], ["C", 0.3333, 0.1667, 0.378], ["C", 0.5, 0.5, 0.378], ["C", 0.6667, 0.8333, 0.378], ["C", 0.5, 1.0, 0.378], ["C", 0.6667, 0.3333, 0.378], ["C", 0.8333, 0.6667, 0.378], ["C", 0.8333, 0.1667, 0.378], ["Si", 1.0, 0.5, 0.3407], ["Si", 0.1667, 0.8333, 0.3407], ["Si", 0.0, 0.0, 0.3407], ["Si", 0.1667, 0.3333, 0.3407], ["Si", 0.3333, 0.6667, 0.3407], ["Si", 0.3333, 0.1667, 0.3407], ["Si", 0.5, 0.5, 0.3407], ["Si", 0.6667, 0.8333, 0.3407], ["Si", 0.5, 1.0, 0.3407], ["Si", 0.6667, 0.3333, 0.3407], ["Si", 0.8333, 0.6667, 0.3407], ["Si", 0.8333, 0.1667, 0.3407], ["C", 0.1667, 0.6667, 0.3283], ["C", 0.3333, 0.0, 0.3283], ["C", 0.1667, 0.1667, 0.3283], ["C", 0.3333, 0.5, 0.3283], ["C", 0.5, 0.8333, 0.3283], ["C", 0.5, 0.3333, 0.3283], ["C", 0.6667, 0.6667, 0.3283], ["C", 0.8333, 0.0, 0.3283], ["C", 0.6667, 0.1667, 0.3283], ["C", 0.8333, 0.5, 0.3283], ["C", 0.0, 0.8333, 0.3283], ["C", 0.0, 0.3333, 0.3283], ["H", 0.1667, 0.6667, 0.3073], ["H", 0.3333, 0.0, 0.3073], ["H", 0.1667, 0.1667, 0.3073], ["H", 0.3333, 0.5, 0.3073], ["H", 0.5, 0.8333, 0.3073], ["H", 0.5, 0.3333, 0.3073], ["H", 0.6667, 0.6667, 0.3073], ["H", 0.8333, 0.0, 0.3073], ["H", 0.6667, 0.1667, 0.3073], ["H", 0.8333, 0.5, 0.3073], ["H", 0.0, 0.8333, 0.3073], ["H", 0.0, 0.3333, 0.3073], ["Si", 0.0042, 0.5082, 0.9982], ["Si", 0.163, 0.8308, 0.9993], ["Si", 0.0036, 0.0038, 0.0003], ["Si", 0.1676, 0.3304, 0.9999], ["Si", 0.338, 0.6665, 0.0012], ["Si", 0.3296, 0.1678, 0.0003], ["Si", 0.513, 0.5015, 0.9969], ["Si", 0.6673, 0.8352, 0.0021], ["Si", 0.4978, 0.9948, 0.0011], ["Si", 0.6556, 0.3215, 0.001], ["Si", 0.8333, 0.6715, 0.0012], ["Si", 0.8314, 0.1783, 0.9984], ["C", 0.1704, 0.6687, 0.0122], ["C", 0.332, 0.9996, 0.0109], ["C", 0.1662, 0.1673, 0.014], ["C", 0.3378, 0.4983, 0.0103], ["C", 0.5, 0.8325, 0.0143], ["C", 0.4971, 0.3323, 0.0124], ["C", 0.6664, 0.6689, 0.0131], ["C", 0.8353, 0.0068, 0.0105], ["C", 0.6639, 0.1613, 0.0135], ["C", 0.8302, 0.4968, 0.0108], ["C", 0.0021, 0.8365, 0.0129], ["C", 0.0029, 0.3388, 0.0107], ["Si", 0.1672, 0.6668, 0.0493], ["Si", 0.3328, 0.9998, 0.049], ["Si", 0.1666, 0.1667, 0.05], ["Si", 0.3347, 0.4993, 0.0486], ["Si", 0.4998, 0.8331, 0.0504], ["Si", 0.4991, 0.3336, 0.0493], ["Si", 0.6657, 0.6664, 0.0496], ["Si", 0.834, 0.0019, 0.0489], ["Si", 0.6663, 0.1651, 0.0499], ["Si", 0.8326, 0.4988, 0.0488], ["Si", 0.0008, 0.8344, 0.0496], ["Si", 0.0004, 0.3345, 0.0487], ["C", 0.1667, 0.5, 0.0618], ["C", 0.3333, 0.8333, 0.0618], ["C", 0.1667, 1.0, 0.0618], ["C", 0.3333, 0.3333, 0.0618], ["C", 0.5, 0.6667, 0.0618], ["C", 0.5, 0.1667, 0.0618], ["C", 0.6667, 0.5, 0.0618], ["C", 0.8333, 0.8333, 0.0618], ["C", 0.6667, 1.0, 0.0618], ["C", 0.8333, 0.3333, 0.0618], ["C", 0.0, 0.6667, 0.0618], ["C", 0.0, 0.1667, 0.0618], ["Si", 0.1667, 0.5, 0.099], ["Si", 0.3333, 0.8333, 0.099], ["Si", 0.1667, 1.0, 0.099], ["Si", 0.3333, 0.3333, 0.099], ["Si", 0.5, 0.6667, 0.099], ["Si", 0.5, 0.1667, 0.099], ["Si", 0.6667, 0.5, 0.099], ["Si", 0.8333, 0.8333, 0.099], ["Si", 0.6667, 1.0, 0.099], ["Si", 0.8333, 0.3333, 0.099], ["Si", 0.0, 0.6667, 0.099], ["Si", 0.0, 0.1667, 0.099], ["C", 0.1667, 0.6667, 0.1114], ["C", 0.3333, 0.0, 0.1114], ["C", 0.1667, 0.1667, 0.1114], ["C", 0.3333, 0.5, 0.1114], ["C", 0.5, 0.8333, 0.1114], ["C", 0.5, 0.3333, 0.1114], ["C", 0.6667, 0.6667, 0.1114], ["C", 0.8333, 0.0, 0.1114], ["C", 0.6667, 0.1667, 0.1114], ["C", 0.8333, 0.5, 0.1114], ["C", 0.0, 0.8333, 0.1114], ["C", 0.0, 0.3333, 0.1114], ["Si", 0.1667, 0.6667, 0.1485], ["Si", 0.3333, 0.0, 0.1485], ["Si", 0.1667, 0.1667, 0.1485], ["Si", 0.3333, 0.5, 0.1485], ["Si", 0.5, 0.8333, 0.1485], ["Si", 0.5, 0.3333, 0.1485], ["Si", 0.6667, 0.6667, 0.1485], ["Si", 0.8333, 0.0, 0.1485], ["Si", 0.6667, 0.1667, 0.1485], ["Si", 0.8333, 0.5, 0.1485], ["Si", 0.0, 0.8333, 0.1485], ["Si", 0.0, 0.3333, 0.1485], ["C", 1.0, 0.5, 0.1608], ["C", 0.1667, 0.8333, 0.1608], ["C", 0.0, 0.0, 0.1608], ["C", 0.1667, 0.3333, 0.1608], ["C", 0.3333, 0.6667, 0.1608], ["C", 0.3333, 0.1667, 0.1608], ["C", 0.5, 0.5, 0.1608], ["C", 0.6667, 0.8333, 0.1608], ["C", 0.5, 1.0, 0.1608], ["C", 0.6667, 0.3333, 0.1608], ["C", 0.8333, 0.6667, 0.1608], ["C", 0.8333, 0.1667, 0.1608], ["Si", 1.0, 0.5, 0.198], ["Si", 0.1667, 0.8333, 0.198], ["Si", 0.0, 0.0, 0.198], ["Si", 0.1667, 0.3333, 0.198], ["Si", 0.3333, 0.6667, 0.198], ["Si", 0.3333, 0.1667, 0.198], ["Si", 0.5, 0.5, 0.198], ["Si", 0.6667, 0.8333, 0.198], ["Si", 0.5, 1.0, 0.198], ["Si", 0.6667, 0.3333, 0.198], ["Si", 0.8333, 0.6667, 0.198], ["Si", 0.8333, 0.1667, 0.198], ["C", 0.1667, 0.6667, 0.2104], ["C", 0.3333, 0.0, 0.2104], ["C", 0.1667, 0.1667, 0.2104], ["C", 0.3333, 0.5, 0.2104], ["C", 0.5, 0.8333, 0.2104], ["C", 0.5, 0.3333, 0.2104], ["C", 0.6667, 0.6667, 0.2104], ["C", 0.8333, 0.0, 0.2104], ["C", 0.6667, 0.1667, 0.2104], ["C", 0.8333, 0.5, 0.2104], ["C", 0.0, 0.8333, 0.2104], ["C", 0.0, 0.3333, 0.2104], ["H", 0.1667, 0.6667, 0.2314], ["H", 0.3333, 0.0, 0.2314], ["H", 0.1667, 0.1667, 0.2314], ["H", 0.3333, 0.5, 0.2314], ["H", 0.5, 0.8333, 0.2314], ["H", 0.5, 0.3333, 0.2314], ["H", 0.6667, 0.6667, 0.2314], ["H", 0.8333, 0.0, 0.2314], ["H", 0.6667, 0.1667, 0.2314], ["H", 0.8333, 0.5, 0.2314], ["H", 0.0, 0.8333, 0.2314], ["H", 0.0, 0.3333, 0.2314], ["O", 0.5874, 0.9562, 0.6083], ["P", 0.089, 0.6811, 0.9462], ["O", 0.2493, 0.3584, 0.8296], ["O", 0.0707, 0.3912, 0.6642], ["O", 0.6158, 0.5001, 0.9013], ["O", 0.8616, 0.6915, 0.5697], ["O", 0.473, 0.3191, 0.6111], ["O", 0.3012, 0.1664, 0.9683], ["O", 0.3341, 0.6347, 0.5697], ["P", 0.8463, 0.7966, 0.6831], ["O", 0.08, 0.0981, 0.8448], ["O", 0.7154, 0.3556, 0.6236], ["O", 0.5438, 0.69, 0.8903], ["O", 0.3237, 0.4943, 0.6116], ["P", 0.0875, 0.2486, 0.845], ["O", 0.9556, 0.2362, 0.7527], ["O", 0.0093, 0.5044, 0.626], ["Hf", 0.9285, 0.0047, 0.8162], ["P", 0.5051, 0.8272, 0.9576], ["O", 0.4892, 0.6054, 0.6611], ["O", 0.1933, 0.3609, 0.5699], ["O", 0.9602, 0.7486, 0.6742], ["P", 0.8424, 0.0661, 0.7574], ["O", 0.1841, 0.4562, 0.7109], ["P", 0.9962, 0.8264, 0.5836], ["O", 0.8046, 0.3522, 0.7317], ["O", 0.4659, 0.4979, 0.5704], ["P", 0.566, 0.564, 0.881], ["O", 0.3234, 0.62, 0.8473], ["O", 0.3108, 0.8016, 0.6093], ["O", 0.7343, 0.9572, 0.8952], ["O", 0.737, 0.0763, 0.7361], ["P", 0.0901, 0.3415, 0.6934], ["O", 0.1673, 0.1645, 0.9262], ["P", 0.0301, 0.5068, 0.6545], ["O", 0.0196, 0.1126, 0.6437], ["O", 0.7911, 0.0226, 0.7846], ["P", 0.9149, 0.7089, 0.8008], ["O", 0.8266, 0.9766, 0.6113], ["O", 0.1972, 0.0464, 0.666], ["O", 0.8994, 0.9722, 0.7446], ["P", 0.3552, 0.5061, 0.842], ["O", 0.1458, 0.8132, 0.9674], ["Hf", 0.7405, 0.5806, 0.9394], ["O", 0.6064, 0.7336, 0.6174], ["P", 0.0854, 0.0827, 0.6693], ["O", 0.9604, 0.6718, 0.9313], ["O", 0.6461, 0.8422, 0.9696], ["O", 0.5318, 0.3155, 0.6603], ["P", 0.6718, 0.8761, 0.6022], ["O", 0.1655, 0.3022, 0.9678], ["O", 0.5576, 0.5058, 0.9662], ["O", 0.9836, 0.8119, 0.6119], ["O", 0.7169, 0.826, 0.8262], ["O", 0.4595, 0.9587, 0.5694], ["O", 0.4218, 0.4579, 0.8669], ["P", 0.1658, 0.1655, 0.9545], ["O", 0.1367, 0.6609, 0.6674], ["O", 0.6905, 0.3393, 0.5712], ["P", 0.8526, 0.2484, 0.7302], ["O", 0.0558, 0.0427, 0.7839], ["O", 0.9705, 0.6116, 0.7974], ["O", 0.4884, 0.9543, 0.9682], ["O", 0.9009, 0.2304, 0.6211], ["O", 0.9723, 0.833, 0.8204], ["P", 0.6534, 0.8243, 0.9097], ["P", 0.7077, 0.2483, 0.9486], ["O", 0.3671, 0.1729, 0.5708], ["O", 0.4972, 0.5643, 0.8221], ["O", 0.0291, 0.0307, 0.9682], ["O", 0.7379, 0.6138, 0.809], ["O", 0.2103, 0.6962, 0.9306], ["O", 0.1358, 0.8355, 0.5701], ["O", 0.7576, 0.7254, 0.7056], ["P", 0.6609, 0.6666, 0.8281], ["O", 0.8367, 0.6947, 0.9706], ["Hf", 0.8508, 0.3497, 0.5955], ["O", 0.0907, 0.3217, 0.8692], ["P", 0.3594, 0.1642, 0.6016], ["O", 0.5223, 0.8218, 0.928], ["O", 0.8307, 0.1831, 0.5715], ["P", 0.868, 0.0961, 0.6358], ["O", 0.9736, 0.2144, 0.8228], ["O", 0.9029, 0.4896, 0.6737], ["O", 0.9257, 0.2431, 0.703], ["O", 0.6643, 0.8397, 0.573], ["P", 0.0108, 0.6482, 0.6878], ["P", 0.5924, 0.3722, 0.6347], ["O", 0.6042, 0.2553, 0.971], ["O", 0.7661, 0.7759, 0.6555], ["P", 0.6137, 0.6535, 0.6445], ["O", 0.1187, 0.9387, 0.7428], ["O", 0.6403, 0.1325, 0.9295], ["O", 0.9937, 0.9622, 0.5706], ["O", 0.7732, 0.4047, 0.9391], ["O", 0.6818, 0.6267, 0.8574], ["O", 0.7575, 0.0369, 0.6561], ["O", 0.9438, 0.9667, 0.685], ["O", 0.6542, 0.5455, 0.6314], ["O", 0.7229, 0.7571, 0.926], ["O", 0.8974, 0.7811, 0.7735], ["P", 0.4307, 0.9339, 0.5995], ["P", 0.0129, 0.9346, 0.7609], ["O", 0.9962, 0.4952, 0.571], ["O", 0.026, 0.5429, 0.9665], ["O", 0.2127, 0.1005, 0.611], ["O", 0.8199, 0.2238, 0.9674], ["O", 0.3757, 0.6862, 0.9685], ["P", 0.3276, 0.4965, 0.5832], ["O", 0.1341, 0.2255, 0.6863], ["O", 0.0346, 0.6572, 0.7156], ["O", 0.447, 0.0811, 0.609]]}, "definitions": "The barrier for holes is the channel's valence edge less the insulator's, and that for electrons is the insulator's conduction edge less the channel's. By our own rule, the glass's valence edge passes over one filled level for every 20 anions, which in oxides usually puts it 0.2 to 0.7 eV under the highest, and with nitrogen can put it further. Its conduction edge passes over up to as many empty levels that are spread over fewer than ten atoms.", "run_times": ["r²SCAN and HSE06 on the channel's crystal (8 atoms): 8 s on 16 vCPUs (Intel Xeon).", "melt, quench and vibrations of the glass with PET-MAD, 6 runs (107 atoms): 2,508 to 2,619 s each on 4 vCPUs (AMD EPYC).", "r²SCAN relaxation of the glass in the DFT code, 6 runs (107 atoms): 429 to 899 s each on 16 vCPUs (AMD EPYC, Intel Xeon).", "levels of the glass in the DFT code, once with HSE06 and twice with dielectric-dependent PBE0, 6 runs (107 atoms): 278 to 500 s each on 16 vCPUs (AMD EPYC, Intel Xeon).", "melt and quench of the insulator on the channel with PET-MAD, 10 runs (280 atoms): 971 to 2,320 s each on 16 vCPUs (AMD EPYC).", "r²SCAN relaxation of the stack in the DFT code, 10 runs (376 atoms): 467 to 930 s each on 16 vCPUs (Intel Xeon)."]}